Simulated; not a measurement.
{"step": "Co(Me-amd)2* + H* → Co(Me-amd)* + HMe-amd*", "abbreviations": {"HMe-amd": "N,N'-dimethylacetamidine, C4H10N2", "Me-amd": "N,N'-dimethylacetamidinate, C4H9N2"}, "face": "CoSi₂(111)", "about": "Part of a network of reactions for the thermal atomic layer deposition of CoSi2 on itself. The slab was cut from the crystal at rev-vdW-DF2's lattice (a = 5.349 Å), and is 10.7 Å thick, with its lowest 50% of atoms held and Si outermost. In rev-vdW-DF2 it had the lowest surface energy of 18 endings of 9 low-index faces that aren't polar, each in its smallest cell, at chemical potentials midway between those of the film's equilibria with its two neighbouring solids. In rev-vdW-DF2's tests of this slab with Cl, CO and an adatom, a finer k-mesh than the energies' moved an energy of adsorption by up to 0.02 eV (1.6%), a wider cell (where the site was the same) by 0.01 eV (1.2%), and more held layers by 0.09 eV (7.5%), where the percentages are of those energies' mean size.", "method": "Plane-wave PAW DFT in our DFT code. rev-vdW-DF2 made the structures and vibrations, from starts that learned potentials proposed, and r²SCAN+rVV10, optB88-vdW and RPBE are single points on those structures. optB88-vdW is close kin to rev-vdW-DF2, so their agreement shows little, and RPBE has no dispersion, so it binds large fragments too weakly. A star marks what is adsorbed. Each fragment is alone in its cell on a clean face, where a film that grows is crowded and rough. Energies are electronic, with no zero-point energy unless they say so. The slab is Co48Si96, with its lowest 72 atoms held, in a cell of 1.49 nm² by 30 Å, with a dipole correction. Its k-mesh is 2×2 shifted for structures and 3×3 shifted for energies, which are extrapolated from a Gaussian smearing of 0.2 eV. Each energy had a search for lower electronic states. rev-vdW-DF2's also tested for a magnet, and the other methods have spin only where it found one. Wavenumbers are with the slab held still, so by the reduced mass the stretch of a bond to one of its atoms is too low, by up to about half where that atom is much the lighter. Reactants and products are each at their lowest found, and apart, from runs that aren't among those timed here. For a metal complex that any cycle doses, a whole silane, H2, O2, O3 and N2O, that is only among the forms in which it lands from the gas. Atoms count as bonded within 1.22 times the sum of their covalent radii plus 0.1 Å, and hollows of different stacking aren't told apart.", "search": "The learned potential PET-MAD began 64 scans, and refined the lowest, which it also tried at 24 other places. Another learned potential climbed from 32 copies of the lowest tops. DFT tried 2 of the lowest paths, and a lower one may exist. Moves between sites and conformers are taken to be faster than the step. One calculator jumped between all these structures, which is the likely cause of any warning on its trajectory's energy.", "known_errors": ["Against 15 barriers of small molecules on Ru, Rh, Ir and NiAl, derived from measurements (three are those of functionals that match molecular beams, one of them RPBE), the mean absolute error was 0.41 eV (46% of the mean size) in rev-vdW-DF2, 0.50 (55%) in r²SCAN+rVV10, 0.35 (39%) in optB88-vdW and 0.16 (18%) in RPBE. On average rev-vdW-DF2 put the 7 from the gas 0.56 eV (77%) too low, the 5 splittings on the surface 0.29 eV (31%) too low and the 3 recombinations 0.28 eV (22%) too high. In rev-vdW-DF2, 29 differences between them of over 0.2 eV (0.87 on average) were 58% off, and 86% had the right sign. So rev-vdW-DF2 missed our pass mark (0.2 eV and 25%, with differences under 50% off and 85% right in sign). RPBE met it. Trends between faces are barely tested. No measured case had a halogen, a precursor or a large ligand, or was on Mo or a silicide.", "In all 26 whole reactions that were checked against tabulated enthalpies (of metal halides, carbonyls and RuO₄), all four methods put the way from the gaseous precursor to the film too far uphill, by a mean 1.6 to 1.9 eV a molecule (47% to 57% of the mean size). Their spread doesn't show this error, and how it's shared among the steps is unknown.", "A random 162 steps were searched again on PET-MAD alone, about three times as hard and from another seed. In rev-vdW-DF2 its top was over 0.1 eV lower (about 14% of a typical barrier) in 24, and that much higher in 11. Only 10 of the lower ones were converged saddles that lead to the products, and those were at most 0.5 eV lower.", "As a test of the program alone, VASP made r²SCAN+rVV10 single points on the same structures for 1099 steps of smaller fragments without spin. Its barriers differed from our DFT code's by a mean 0.004 eV (0.6% of their mean size), and by at most 0.03."], "outcome": "The top is a saddle that was converged on DFT's forces, with a negative curvature along its mode. DFT relaxations from its two sides gave the structures before and after it. Those could stop at 0.05 eV/Å, so either may be a shelf and no true minimum.", "top_above_the_reactants_eV": {"rev-vdW-DF2": 0.78, "r²SCAN+rVV10": 0.87, "optB88-vdW": 0.83, "RPBE": 0.77, "range": "0.10 eV, 12% of their mean size (0.09 eV without RPBE)"}, "reaction_energy_eV": {"rev-vdW-DF2": -0.71, "r²SCAN+rVV10": -0.61, "optB88-vdW": -0.7, "RPBE": -1.32, "range": "0.71 eV, 85% of their mean size (0.10 eV without RPBE)", "signs": "agree"}, "rates": {"about": "By transition-state theory, at kT/h over the highest in free energy of the top and the two sides, with no tunnelling, diffusion or count of equivalent paths. Where two fragments meet, a constant is per site, and is to be multiplied by both coverages. The adsorbate's atoms vibrate harmonically on a rigid slab, with imaginary modes and those under 50 cm⁻¹ raised to that, which understates the entropy of what is loosely bound.", "°C": [200, 300, 400], "forward": {"rev-vdW-DF2_zero_point_change_to_the_top_eV": -0.07, "rev-vdW-DF2_prefactor_over_the_top_at_300_°C_per_s": "1.2e+13", "log10_rate_constant_per_s": {"rev-vdW-DF2": [5.5, 6.8, 7.8], "r²SCAN+rVV10": [4.5, 6.0, 7.1], "optB88-vdW": [5.0, 6.4, 7.5], "RPBE": [5.5, 6.9, 7.9], "range": [1.0, 0.9, 0.8], "range_without_RPBE": [1.0, 0.8, 0.7]}}, "backward": {"rev-vdW-DF2_zero_point_change_to_the_top_eV": -0.2, "rev-vdW-DF2_prefactor_over_the_top_at_300_°C_per_s": "7.7e+11", "log10_rate_constant_per_s": {"rev-vdW-DF2": [-1.8, 0.6, 2.3], "r²SCAN+rVV10": [-1.8, 0.7, 2.4], "optB88-vdW": [-2.2, 0.3, 2.1], "RPBE": [-8.3, -4.7, -2.2], "range": [6.5, 5.4, 4.6], "range_without_RPBE": [0.4, 0.4, 0.3]}}}, "in_rev-vdW-DF2": {"apart": {"Co(Me-amd)2*": "Co to 2 Co and 4 Si; N to 1 Si (×2)", "H*": "H to 1 Co and 1 Si", "Co(Me-amd)*": "Co to 3 Co and 4 Si; N to 1 Si", "HMe-amd*": "N to 1 Si"}, "along_the_path": {"before": {"eV_against_the_top_on_the_structures_mesh": -0.66, "parting_Co1–N12_Å": 2.01, "forming_N12–H32_Å": 2.39, "bonded": "Co to 2 Co and 4 Si; N to 1 Si (×2); H to 1 Co and 1 Si"}, "top": {"eV_against_the_top_on_the_structures_mesh": 0.0, "parting_Co1–N12_Å": 2.16, "forming_N12–H32_Å": 1.38, "bonded": "Co to 2 Co and 4 Si; N to 1 Si (×2); H to 1 Co"}, "after": {"eV_against_the_top_on_the_structures_mesh": -1.38, "parting_Co1–N12_Å": 4.51, "forming_N12–H32_Å": 1.03, "bonded": "Co to 3 Co and 4 Si; N to 1 Si (×2)"}}, "at_the_top": {"bonds_to_the_slab_Å": {"Co1–Si(s)": [2.2, 2.48, 2.48, 2.61], "Co1–Co(s)": [2.54, 2.57], "N6–Si(s)": [1.89], "N21–Si(s)": [1.84], "H32–Co(s)": [1.71]}, "own_bonds_Å": {"C2–N6": 1.46, "N6–C7": 1.33, "C7–C8": 1.5, "Co1–N12": 2.16, "C7–N12": 1.35, "N12–C13": 1.46, "C17–N21": 1.46, "N21–C22": 1.35, "C22–C23": 1.5, "Co1–N27": 1.97, "C22–N27": 1.32, "N27–C28": 1.46}, "bader_charge_e": -0.9, "bader_charges_e": {"Co1": 0.21, "C2": 0.33, "N6": -1.38, "C7": 1.01, "C8": 0.02, "N12": -1.07, "C13": 0.33, "C17": 0.33, "N21": -1.41, "C22": 1.02, "C23": 0.02, "N27": -1.1, "C28": 0.33}, "work_function_eV": {"clean": 5.15, "with_it": 3.3}, "d_band_centre_of_the_bonded_atoms_when_clean_eV": -1.25, "largest_move_of_a_slab_atom_Å": 0.31, "wavenumbers_cm-1": "1021i 50 55 69 76 90 99 107 118 125 132 159 185 188 199 215 217 223 227 234 253 259 265 270 291 325 356 376 385 389 506 525 533 553 590 640 762 817 823 909 967 971 999 1006 1029 1031 1070 1086 1091 1097 1103 1113 1138 1140 1163 1170 1346 1348 1364 1377 1380 1387 1407 1411 1415 1420 1425 1431 1434 1439 1440 1442 1446 1455 1459 1463 1519 1531 2892 2907 2920 2921 2939 2943 2951 2974 2982 2990 2994 2996 2996 3001 3006 3047 3067 3079", "structure_Å": "Co1 0.00 0.00 0.95; C2 -0.76 -3.94 2.66; H3 -0.27 -3.84 3.64; H4 -1.66 -4.57 2.74; H5 -0.06 -4.44 1.98; N6 -1.07 -2.61 2.11; C7 -1.55 -1.65 2.89; C8 -2.11 -1.92 4.26; H9 -1.96 -2.96 4.57; H10 -1.65 -1.25 5.01; H11 -3.19 -1.71 4.26; N12 -1.57 -0.41 2.38; C13 -2.33 0.63 3.07; H14 -3.35 0.30 3.32; H15 -2.43 1.49 2.39; H16 -1.83 0.97 3.99; C17 3.77 -1.29 2.67; H18 3.50 -1.55 3.71; H19 4.78 -0.84 2.66; H20 3.81 -2.23 2.10; N21 2.76 -0.43 2.08; C22 2.14 0.52 2.81; C23 2.83 1.15 3.99; H24 2.19 1.16 4.89; H25 3.77 0.64 4.23; H26 3.07 2.20 3.74; N27 0.96 0.94 2.40; C28 0.46 2.20 2.96; H29 1.17 3.03 2.78; H30 -0.48 2.48 2.48; H31 0.29 2.12 4.05; H32 -2.10 -0.48 1.11; Si(s) 0.11 -0.34 -1.50; Co(s) 1.24 1.49 -0.67; Co(s) -2.00 -0.40 -0.60; Si(s) -0.93 -2.33 0.25; Si(s) -1.00 1.66 -0.09; Si(s) 2.35 -0.43 0.29"}}, "notes": ["Whatever has over nine atoms other than H is in a wider cell than the rest. Each energy is taken against its own cell's clean slab."], "run_times": ["a search for a fragment's poses with the learned potential PET-MAD (175 atoms): 1,896 s on 16 vCPUs (AMD EPYC).", "a search for a step's saddles with the learned potential PET-MAD (176 atoms): 9,058 s on 16 vCPUs (AMD EPYC).", "rev-vdW-DF2 search for a saddle and its ends in our DFT code, with the learned potential PET-MAD choosing the steps (176 atoms): 1,641 s on 16 vCPUs (AMD EPYC).", "rev-vdW-DF2 relaxation of a slab in our DFT code (144 atoms): 66 s on 16 vCPUs (AMD EPYC).", "rev-vdW-DF2 single point on a slab in our DFT code, with a search for lower electronic states, 2 runs (144 atoms): 41 to 635 s each on 16 vCPUs (AMD EPYC).", "r²SCAN+rVV10 single point on a slab in our DFT code, with a search for lower electronic states, 2 runs (144 to 176 atoms): 256 to 453 s each on 16 vCPUs (AMD EPYC, Intel Xeon).", "optB88-vdW single point on a slab in our DFT code, with a search for lower electronic states, 2 runs (144 to 176 atoms): 76 to 159 s each on 16 vCPUs (AMD EPYC, Intel Xeon).", "RPBE single point on a slab in our DFT code, with a search for lower electronic states, 2 runs (144 to 176 atoms): 65 to 114 s each on 16 vCPUs (AMD EPYC).", "searches for saddles and their ends with a learned potential, and not DFT (176 atoms): 39 s on one shared H100.", "a run of our DFT code that needed more memory (176 atoms): 2,200 s on 16 vCPUs (Intel Xeon).", "rev-vdW-DF2 single point on a slab in our DFT code, with a search for lower electronic states (176 atoms): 520 s on 32 vCPUs (AMD EPYC).", "rev-vdW-DF2 force constants of an adsorbate by finite differences in our DFT code, 6 runs (176 atoms): 829 to 3,391 s each on 16 vCPUs (AMD EPYC, Intel Xeon)."]}